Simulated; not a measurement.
{"formula": "NbRh5Ge", "space_group": "P4/mmm", "property": "relaxed structure and formation energy", "method": {"name": "r²SCAN", "program": "dft", "known_error": "On alloys and other crystals with few anions or none in our tests, it missed measured formation enthalpies by 0.05 eV per atom and volumes by 1.5% on average. Its competing phases and elements may have used any of our builds. Put on one zero, their energies agreed within 0.13 meV per atom in nine of ten, but about one magnetic run in fifty ended in another state."}, "notes": ["A learned potential took the relaxation's first steps, and DFT finished it. No distortion of lower symmetry was looked for, except any that an order of spins or orbitals brings, so the crystal may be unstable against one.", "The hull is built from a list of measured and predicted phases of these elements, in the same method. Most of those were relaxed by a learned potential and then loosely by DFT, which in a few left the potential's cell as it was.", "In our tests the cohesive energies of 22 transition metals missed by 0.4 eV per atom on average, and a compound carries its elements' errors in proportion.", "The states at the Fermi level are averaged over about 0.1 eV.", "A label such as Rh1 counts that element's sites, in the structure's order.", "The formation energy is relative to bcc Nb, fcc Rh and diamond Ge.", "Our list of phases has no other structure of this formula, so none was compared."], "structure": {"cell": {"a": 3.937, "c": 6.733}, "sites": [["Nb", "1a", 0, 0, 0], ["Rh", "1c", 0.5, 0.5, 0], ["Rh", "4i", 0, 0.5, 0.2775], ["Ge", "1d", 0.5, 0.5, 0.5]], "relaxed_in": "r²SCAN", "before_relaxation": {"source": "a calculated one from the Alexandria database", "space_group": "P4/mmm", "cell": {"a": 3.97, "c": 6.813}, "sites": [["Nb", "1a", 0, 0, 0], ["Rh", "1c", 0.5, 0.5, 0], ["Rh", "4i", 0, 0.5, 0.2786], ["Ge", "1d", 0.5, 0.5, 0.5]]}}, "values": {"formation_energy_eV_per_atom": -0.487, "energy_above_hull_meV_per_atom": 46, "cohesive_energy_eV_per_atom": 5.85, "band_gap_eV": 0.0, "states_at_fermi_level_per_eV_per_atom": 0.57, "unenhanced_sommerfeld_coefficient_mJ_per_K2_per_mol_of_atoms": 1.36, "density_g_per_cm3": 10.82, "volume_Å3_per_atom": 14.91, "magnetic_order": "none", "dimensions_of_bonding": 3, "is_polar": false, "nearest_neighbours_Å": {"Rh–Ge": 2.47, "Nb–Rh": 2.71, "Rh–Rh": 2.71}, "neighbours": {"Nb": "12 Rh (8 at 2.71 and 4 at 2.78 Å) [cuboctahedron]", "Rh1": "8 Rh at 2.71 Å and 4 Nb at 2.78 Å [cuboctahedron]", "Rh2": "2 Ge at 2.47 Å, 2 Nb at 2.71 Å and 7 Rh (2 at 2.71, 4 at 2.78 and 1 at 3.00 Å)", "Ge": "8 Rh at 2.47 Å [cube]"}, "shortest_distances_of_other_pairs_Å": {"Nb–Nb": 3.94, "Ge–Ge": 3.94}, "lowest_mixture_of_other_formulas": [{"formula": "NbRh3", "space_group": "P6_3/mmc", "share_of_atoms": 0.571, "formation_energy_eV_per_atom": -0.582, "structure_is_from": "the Materials Project"}, {"formula": "Rh2Ge", "space_group": "Pnma", "share_of_atoms": 0.429, "formation_energy_eV_per_atom": -0.468, "structure_is_from": "the Materials Project"}], "energy_above_that_mixture_meV_per_atom": 46}, "notes_on_the_results": {"notes": ["No lower state came from starting with parallel or opposed spins."]}, "run_times": {"relaxation_and_ground_state": ["The learned potential PET-MAD, first guess at the structure, which DFT may not use (7 atoms): 9 s on 4 vCPUs (AMD EPYC).", "r²SCAN single point, 12 runs: from 4 s (7 atoms, 294 k-points, light settings) to 23 s (14 atoms, 196 k-points, spin-polarised, light settings) on 4 vCPUs, summing to 2.2 min.", "r²SCAN single point (14 atoms, 192 k-points, spin-polarised, light settings): 21 s on 16 vCPUs (Intel Xeon).", "r²SCAN relaxation (7 atoms, 384 k-points, 4 steps): 21 s on 4 vCPUs (Intel Xeon).", "r²SCAN relaxation (7 atoms, 810 k-points, 5 steps): 13 s on 16 vCPUs (Intel Xeon).", "r²SCAN single point with band energies (7 atoms, 392 k-points, bands at 205 k-points): 20 s on 4 vCPUs (Intel Xeon).", "Together these used 21 vCPU-minutes."]}}